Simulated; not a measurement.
{"formula": "SrPbZn2F8", "space_group": "I-4", "property": "Bader charges", "method": {"name": "r²SCAN, with Bader's analysis of the density", "program": "our DFT code", "known_error": "In our tests on over 100 crystals, our DFT code's and VASP's mean charges of an element differed by 0.01 e in the median, and by about 0.3 e at most, in perchlorates, where our DFT code's match a calculation with all the electrons."}, "notes": ["A Bader charge is not an oxidation state: in a salt it's usually smaller, and in an alloy it also counts how the atoms share the space.", "Our own script averages the atoms' charges, and gives any maximum of the density on a bond between two like atoms of a non-metal or metalloid to those atoms.", "The values leave out spin–orbit coupling.", "The remaining notes are on the crystal's structure and ground state.", "Without spin–orbit coupling, the gap in r²SCAN of a halide of Tl or Pb is typically about 10% too narrow.", "With spin–orbit coupling a gap in r²SCAN is usually too narrow, so it needn't be nearer the real one than the gap without."], "values": {"mean_charges_e": {"Sr": 1.74, "Pb": 1.65, "Zn": 1.49, "F": -0.79}, "mean_basin_volumes_Å3": {"Sr": 16.0, "Pb": 19.9, "Zn": 10.2, "F": 14.9}}, "structure": {"cell": {"a": 5.476, "c": 11.723}, "sites": [["Sr", "2a", 0, 0, 0], ["Pb", "2c", 0, 0.5, 0.25], ["Zn", "2b", 0, 0, 0.5], ["Zn", "2d", 0, 0.5, 0.75], ["F", "8g", 0.1615, 0.2499, 0.8368], ["F", "8g", 0.1675, 0.7497, 0.4162]], "relaxed_in": "r²SCAN", "starting_structure": "a calculated one from the Alexandria database"}, "ground_state": {"method": "r²SCAN", "program": "our DFT code", "energy_above_hull_meV_per_atom": 23, "magnetic_order": "none"}, "run_times": {"this_property": ["Our DFT code, r²SCAN single point with Bader charges (12 atoms, 200 k-points): 39 s on 4 vCPUs (Intel Xeon)."]}}